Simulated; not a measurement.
{"formula": "Mn2Rh3Sn", "space_group": "Cmmm", "property": "orbital make-up of the electronic states", "method": {"name": "r²SCAN, with Löwdin's projections of the states", "program": "our DFT code", "known_error": "In our tests on 61 crystals, our DFT code and VASP agreed within 0.05 eV on a centre and 1 point on a share nine times in ten, but another choice of orbitals often changes a share by 10 to 60% of itself, and typically moves a centre by 0.1 eV, or by 0.3 for an early metal's d and 0.7 for a metal's p."}, "notes": ["Our DFT code projects the states on free atoms' orbitals, made orthogonal by Löwdin's method, and our own script averages over energy, so counts and shares are approximate.", "A shell's centre is the mean energy of the middle 80% of its filled states, over all its element's atoms, and its marks are the means around their 10% and 90% points. Its count includes its share of the bonds, so a formally empty shell has one too.", "Energies are from the Fermi level, and states are counted down to −12 eV, or −17 for Sn 5s and Sn 5p. A shell may have gaps between its marks, so its centre is a mean and needn't be a level. Weight in a distant band can pull a mark far out, and the centre too.", "Densities of states are of both spins, and are converged to about 5%, except beside narrow peaks and in dips. Those at the Fermi level are averaged over about 0.1 eV, so beside a steep edge they take in its tail.", "The rest of the states lies in shells that aren't named, such as most elements' outer s, or in no orbital, as between the atoms. Most metals' empty p shells aren't projected on, so their neighbours' counts and shares take in part of that weight.", "These states are calculated without spin–orbit coupling, which would split Sn 5p.", "The remaining notes are on the crystal's structure and ground state.", "r²SCAN can give a metal moments that are too large, or that the real one lacks, and can choose the wrong order.", "r²SCAN's large moments on Mn made several metals' volumes over 5% too large in our tests."], "structure": {"cell": {"a": 4.388, "b": 13.196, "c": 6.174}, "sites": [["Mn", "2a", 0, 0, 0], ["Mn", "2d", 0, 0, 0.5], ["Mn", "4i", 0, 0.3331, 0], ["Rh", "4l", 0, 0.5, 0.2418], ["Rh", "8n", 0, 0.1672, 0.2474], ["Sn", "4j", 0, 0.3394, 0.5]], "relaxed_in": "r²SCAN", "starting_structure": "a calculated one from the Alexandria database"}, "values": {"filled_shells": {"Mn 3d": {"electrons_per_atom": 5.5, "centre_eV": -2.73, "lower_mark_eV": -4.5, "upper_mark_eV": -1.0}, "Rh 4d": {"electrons_per_atom": 8.5, "centre_eV": -2.61, "lower_mark_eV": -4.7, "upper_mark_eV": -1.0}, "Sn 5s": {"electrons_per_atom": 1.3, "centre_eV": -8.67, "lower_mark_eV": -10.4, "upper_mark_eV": -3.5}, "Sn 5p": {"electrons_per_atom": 2.7, "centre_eV": -4.34, "lower_mark_eV": -6.7, "upper_mark_eV": -1.3}}, "states_at_the_fermi_level_per_eV_per_atom": 0.2, "mean_states_per_eV_per_atom_in_ranges_from_the_fermi_level": {"−1.5 to 0 eV": 0.94, "−0.3 to 0 eV": 0.26, "0 to 0.3 eV": 0.2, "0 to 1.5 eV": 0.39}, "shares_at_the_fermi_level_percent": {"Rh 4d": 44, "Mn 3d": 27, "Sn 5p": 9, "Sn 5s": 1, "the rest": 18}, "states_at_the_fermi_level_per_eV_per_atom_of_its_element": {"Mn 3d": 0.16, "Rh 4d": 0.17, "Sn 5s": 0.015, "Sn 5p": 0.11}}, "ground_state": {"method": "r²SCAN", "program": "our DFT code", "energy_above_hull_meV_per_atom": 20, "magnetic_order": "ferromagnetic"}, "notes_on_the_results": {"notes": ["Within 1.5 eV of the Fermi level the density of states, per eV and atom and averaged over about 0.1 eV, is highest (1.93) at the lower end of that range. Within 1.5 eV of the Fermi level it is lowest (0.19) at +0.10 eV."]}, "run_times": {"this_property": ["Our DFT code, r²SCAN single point with density of states (12 atoms, 486 k-points, 2,816-point k-mesh for the density of states, spin-polarised): 2.0 min on 16 vCPUs (AMD EPYC)."]}}